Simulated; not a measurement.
{"formula": "MoS2", "space_group": "P6_3/mmc", "property": "barrier to an ion's migration", "of": {"ion": "S", "charge": -2, "mechanism": "vacancy", "path": "the easiest"}, "method": {"name": "a search for hops in the learned potential PET-MAD, which gave no path to be calculated in r²SCAN+rVV10", "program": "UPET 0.3.1 and ASE 3.30", "known_error": "For doubly charged ions in crystals without moments we have compared only four barriers with measurements, which plain r²SCAN missed by 0.1 to 0.3 eV, three of them too low."}, "notes": ["Within one search, any second potential only recalculates the energies, with no atom moved, and its figures aren't given here."], "caution": "Some of these results are doubtful; see the notes after them.", "structure": {"cell": {"a": 3.176, "c": 12.514}, "sites": [["Mo", "2b", 0, 0, 0.25], ["S", "4f", "1/3", "2/3", 0.1258]], "relaxed_in": "r²SCAN+rVV10", "starting_structure": "a calculated one from the Materials Project"}, "values": {"barrier_eV": null}, "ground_state": {"method": "r²SCAN+rVV10", "program": "dft", "energy_above_hull_meV_per_atom": 5, "magnetic_order": "none"}, "notes_on_the_results": {"notes": ["No barrier is given, since in the learned potential PET-MAD the atoms round the vacancy rearrange too far for it to be followed from site to site, which can be a sign that the crystal itself is unstable. That rests on structures that the potential relaxed and DFT didn't.", "The remaining notes are on the crystal's structure and ground state.", "The crystal lies 5 meV per atom above another structure of this formula, a measured one (COD 1531960) in space group P6_3/mmc too but with its atoms arranged differently.", "At its size, the gap in r²SCAN+rVV10 is typically 20 to 40% too narrow, by our tests, and can be under half the real one."]}, "run_times": {"this_property": ["The learned potential PET-MAD, relaxations and nudged elastic bands for a vacancy's hops, unfinished (53 atoms): 66 s on 16 vCPUs (AMD EPYC)."]}}